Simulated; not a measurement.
{"formula": "BaCaSn", "space_group": "Pnma", "property": "lattice thermal conductivity", "of": {"temperature_K": 300}, "method": {"name": "the phonons' Boltzmann equation with three-phonon, four-phonon and isotope scattering, and wave-like tunnelling between branches, on forces from r²SCAN", "program": "The DFT code, phono3py 4.13 and FourPhonon 1.3, with our own scripts for the force constants", "known_error": "In our test of r²SCAN near 300 K on 44 crystals that are bonded in three dimensions, it lay typically 13% above single crystals' measured values and 50% above polycrystals', and one in ten was off by a factor of 2."}, "notes": ["The crystal is taken as perfectly ordered, and any mixing of its elements on one kind of site, as in a solid solution, would usually lower the conductivity, and greatly if their masses differ widely.", "The conductivity is a mean over directions, for the perfect lattice as it is at 0 K, whether or not that survives to this temperature.", "The force constants were fitted to the forces in 118 randomly displaced supercells, with Born charges found by perturbation theory with r²SCAN.", "The strongest bonds set the cubic forces' share, which says little of a loosely held atom.", "The carriers' medians are weighted by the heat that each mode carries, and that of the free path needn't be the product of the other two. These medians follow whichever modes still carry the heat, so more scattering can raise them.", "Branches are counted from the lowest at each wavevector.", "The phonons' mesh has 637 wavevectors, and a listed mode's share of the heat is that of all its equivalent wavevectors together. The modes nearest Γ also stand for the longer waves that the mesh misses, so their shares, and those of the lowest frequencies, depend on the mesh.", "Tunnelling between branches is in the conductivity, and is left out of the shares of the heat and of the medians.", "The grains' walls are taken to scatter every phonon. The values by axis within one grain have the bulk crystal's tunnelling.", "Wavevectors q are in the reciprocal axes of the conventional cell.", "The values leave out spin–orbit coupling."], "structure": {"cell": {"a": 8.898, "b": 5.318, "c": 9.674}, "sites": [["Ba", "4c", 0.0207, 0.25, 0.1818], ["Ca", "4c", 0.1441, 0.25, 0.5728], ["Sn", "4c", 0.2768, 0.25, 0.8929]], "relaxed_in": "r²SCAN", "starting_structure": "a calculated one from the Materials Project"}, "values": {"conductivity_W_per_m_K": 1.6, "conductivity_by_axis_W_per_m_K": {"a": 1.5, "b": 1.8, "c": 1.5}, "isotopically_pure_conductivity_W_per_m_K": 1.6, "conductivity_in_100_nm_grains_W_per_m_K": 1.2, "conductivity_by_axis_within_one_100_nm_grain_W_per_m_K": {"a": 1.1, "b": 1.3, "c": 1.1}, "frequency_below_which_heat_is_carried_in_100_nm_grains_cm-1": {"50%": 42, "90%": 77}, "percent_of_heat_by_the_lowest_three_branches_in_100_nm_grains": 61, "lattice_thermal_diffusivity_mm2_per_s": 1.5, "isochoric_heat_capacity_MJ_per_m3_K": 1.06, "heat_carriers": {"median_free_path_nm": 26, "median_speed_km_per_s": 1.8, "median_lifetime_ps": 15, "percent_of_heat_capacity_that_carries_half_the_heat": 1.4}, "frequency_below_which_heat_is_carried_cm-1": {"50%": 35, "90%": 70}, "percent_of_heat_by_frequency_cm-1": {"0 to 20": 22, "20 to 30": 17, "30 to 40": 20, "40 to 50": 14, "50 to 60": 10, "60 to 70": 7, "70 to 80": 4, "80 to 90": 3, "over 90": 3}, "percent_of_heat_by_branch": {"1": 23, "2": 20, "3": 28, "4": 4, "5": 3, "6": 2, "7 to 36": 20}, "modes_that_carry_the_most_heat": [{"branch": 3, "at": "q = (0, 0, 1/7)", "equivalent_wavevectors": 2, "frequency_cm-1": 16, "speed_km_per_s": 3.1, "lifetime_ps": 88, "percent_of_heat": 2.9}, {"branch": 3, "at": "q = (0, 1/13, 0)", "equivalent_wavevectors": 2, "frequency_cm-1": 17, "speed_km_per_s": 3.5, "lifetime_ps": 65, "percent_of_heat": 2.6}, {"branch": 3, "at": "q = (1/7, 0, 0)", "equivalent_wavevectors": 2, "frequency_cm-1": 19, "speed_km_per_s": 3.4, "lifetime_ps": 56, "percent_of_heat": 2.5}, {"branch": 3, "at": "q = (1/7, 0, 1/7)", "equivalent_wavevectors": 4, "frequency_cm-1": 25, "speed_km_per_s": 3.2, "lifetime_ps": 38, "percent_of_heat": 2.4}, {"branch": 3, "at": "q = (1/7, 1/13, 1/7)", "equivalent_wavevectors": 8, "frequency_cm-1": 31, "speed_km_per_s": 3.4, "lifetime_ps": 18, "percent_of_heat": 2.2}, {"branch": 3, "at": "q = (0, 1/13, 1/7)", "equivalent_wavevectors": 4, "frequency_cm-1": 26, "speed_km_per_s": 3.6, "lifetime_ps": 26, "percent_of_heat": 1.9}, {"branch": 3, "at": "q = (1/7, 1/13, 0)", "equivalent_wavevectors": 4, "frequency_cm-1": 26, "speed_km_per_s": 3.5, "lifetime_ps": 20, "percent_of_heat": 1.5}, {"branch": 1, "at": "q = (1/7, 1/13, 0)", "equivalent_wavevectors": 4, "frequency_cm-1": 15, "speed_km_per_s": 2.0, "lifetime_ps": 58, "percent_of_heat": 1.4}], "heat_capacity_weighted_anharmonic_linewidth_percent_of_frequency": 1.4, "cubic_forces_at_classical_thermal_displacements_percent_of_harmonic": 19, "four_phonon_percent_of_heat_carrying_phonons_scattering": 11, "tunnelling_percent_of_conductivity": 5}, "ground_state": {"method": "r²SCAN", "program": "dft", "energy_above_hull_meV_per_atom": 0, "magnetic_order": "none"}, "notes_on_the_results": {"notes": ["The conductivity would be 13% higher without four-phonon scattering, and 1% lower in the relaxation-time approximation.", "Our own correction for the longest sound waves, which phono3py's mesh samples poorly, gives 11% of the conductivity.", "Tunnelling isn't calculated again for the mean values without four-phonon scattering, with one isotope of each element and in grains, but is held at 0.07 W/(m K).", "By the fitted force constants, the lowest optical mode at Γ is 52 cm⁻¹, with 67% of its kinetic energy on Ba and 30% on Sn; and the lowest mode of the waves that double the cell, at q = (1/2, 0, 0), is 32 cm⁻¹, moving the atoms mostly along c, with 50% of its kinetic energy on Ba, 39% on Sn and 11% on Ca. Under 40 cm⁻¹ the fit can be off by tens of cm⁻¹, and can hide a weak instability.", "A separate calculation of its harmonic spectrum, by frozen waves, found no imaginary mode at its own wavevectors.", "The remaining notes are on the crystal's structure and ground state.", "At its size, the gap in r²SCAN is typically 20 to 40% too narrow, by our tests, and can be under half the real one."]}, "run_times": {"this_property": ["Drawing of randomly displaced supercells: 2 s on 4 vCPUs (Intel Xeon).", "r²SCAN single point, 120 runs: from 8 s (48 atoms, 3 k-points) to 44 s (60 atoms, 2×2×2 k-mesh) on 16 vCPUs, summing to 37 min.", "r²SCAN single point, 2 runs (36 atoms, 4 k-points): 17 s each on 4 vCPUs (AMD EPYC).", "r²SCAN DFPT permittivity and Born charges with their ground state (12 atoms, 90 k-points, 360-point k-mesh for the density and further k-points of its own for the field's response): 7.4 min on 16 vCPUs (AMD EPYC).", "phono3py and FourPhonon, phonon Boltzmann transport with three-phonon scattering and randomly sampled four-phonon processes, after a fit of force constants to given forces (12 atoms, 637 three-phonon q-points): 1.9 min on 16 vCPUs (AMD EPYC).", "Together these used 12 vCPU-hours."]}}